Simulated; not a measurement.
{"formula": "Y6InTe5", "space_group": "C2/m", "property": "Bader charges", "method": {"name": "r²SCAN+rVV10, with Bader's analysis of the density", "program": "our DFT code", "known_error": "In our tests on over 100 crystals, our DFT code's and VASP's mean charges of an element differed by 0.01 e in the median, and by about 0.3 e at most, in perchlorates, where our DFT code's match a calculation with all the electrons."}, "notes": ["A Bader charge is not an oxidation state: in a salt it's usually smaller, and in an alloy it also counts how the atoms share the space.", "Our own script averages the atoms' charges, and gives any maximum of the density on a bond between two like atoms of a non-metal or metalloid to those atoms.", "Electrons between the atoms, as in an electride, count as an atom's unless the density has a maximum there.", "The values leave out spin–orbit coupling."], "values": {"mean_charges_e": {"Y": 1.65, "In": -2.16, "Te": -1.54}, "mean_basin_volumes_Å3": {"Y": 17.4, "In": 41.1, "Te": 41.1}}, "structure": {"cell": {"a": 7.556, "b": 13.058, "c": 7.544, "beta": 109.43}, "sites": [["Y", "4i", 0.2387, 0, 0.7546], ["Y", "8j", 0.2409, 0.161, 0.2418], ["In", "2a", 0, 0, 0], ["Te", "2d", 0, 0.5, 0.5], ["Te", "4g", 0, 0.3346, 0], ["Te", "4h", 0, 0.1717, 0.5]], "relaxed_in": "r²SCAN+rVV10", "starting_structure": "a calculated one from the Alexandria database"}, "ground_state": {"method": "r²SCAN+rVV10", "program": "our DFT code", "energy_above_hull_meV_per_atom": 0, "magnetic_order": "none"}, "run_times": {"this_property": ["Our DFT code, r²SCAN+rVV10 single point with Bader charges (12 atoms, 256 k-points): 22 s on 16 vCPUs (AMD EPYC)."]}}